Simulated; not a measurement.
{"material": "amorphous Si₈₄Ba₆Al₅B₅ oxynitride with 41% N", "nominal_atomic_percent": {"Al": 1.95, "B": 1.95, "Ba": 2.34, "N": 25.04, "O": 36.03, "Si": 32.7}, "how_its_cells_were_made": "The learned potential PET-MAD-S 1.6 cooled 6 melts of about 102 atoms (starting temperature 4000 to 4300 K) at 110 to 120 K/ps, with its pressure corrected to DFT's, to 45% of their starting temperature, and then to 300 K in a few ps. VASP, in r²SCAN+rVV10 without spin, then relaxed each glass's atoms and volume at 0 K. Springs kept the hot anions from pairing. So fast a quench leaves more disorder than a real glass has, and the composition may really crystallise or unmix.", "caution": "Some of these results are doubtful; see the notes after them.", "cell": "Number 6 of 6. One cell's values scatter about the glass's.", "atoms_in_the_cell": {"Al": 2, "B": 2, "Ba": 2, "N": 26, "O": 37, "Si": 34}, "structure": {"method": "A learned potential's quench, last relaxed in r²SCAN+rVV10 by our DFT code.", "cubic_cell_side_angstrom": 11.291, "positions_angstrom": {"Al": [[6.38, 9.21, 0.34], [4.55, 5.87, 1.98]], "B": [[7.09, 3.07, 9.53], [2.68, 1.95, 2.65]], "Ba": [[3.55, 10.74, 5.31], [8.22, 0.73, 1.71]], "N": [[3.75, 3.38, 10.87], [7.3, 8.41, 4.38], [8.78, 9.09, 9.09], [10.11, 3.42, 6.63], [2.58, 0.71, 3.01], [6.63, 7.74, 10.49], [8.87, 6.44, 9.09], [2.56, 1.45, 9.15], [10.66, 4.76, 9.0], [6.97, 8.21, 7.73], [0.49, 0.4, 11.08], [0.57, 4.21, 4.08], [7.76, 1.96, 5.95], [1.21, 3.8, 6.87], [5.29, 7.18, 3.01], [3.94, 8.27, 9.68], [7.49, 11.0, 4.21], [4.55, 8.89, 0.92], [8.02, 3.59, 8.45], [3.84, 3.75, 7.89], [7.3, 9.66, 1.77], [5.57, 4.26, 1.73], [11.15, 1.2, 2.49], [2.76, 5.86, 3.03], [2.6, 3.27, 2.29], [4.64, 5.95, 0.03]], "O": [[4.95, 1.56, 9.14], [8.62, 4.47, 10.88], [0.81, 7.2, 1.77], [11.27, 9.15, 6.32], [6.2, 3.93, 10.1], [11.2, 6.78, 10.69], [6.79, 2.45, 3.51], [2.07, 9.09, 7.77], [9.86, 9.35, 4.16], [6.57, 10.73, 10.69], [8.72, 9.91, 6.42], [7.25, 11.12, 8.17], [3.14, 3.97, 5.04], [9.11, 0.15, 10.09], [0.87, 10.57, 4.41], [10.48, 9.43, 11.23], [5.35, 6.36, 8.53], [5.25, 1.05, 5.17], [4.09, 10.54, 8.1], [0.83, 7.81, 4.27], [8.31, 3.81, 2.07], [2.87, 8.54, 3.0], [7.02, 5.32, 3.81], [4.35, 8.22, 6.93], [1.85, 9.18, 11.07], [11.18, 10.12, 8.79], [0.02, 2.18, 8.91], [1.21, 2.62, 0.03], [0.09, 7.44, 8.21], [7.32, 1.86, 10.07], [5.93, 6.51, 5.78], [5.07, 9.8, 3.47], [3.71, 10.86, 10.65], [10.01, 2.56, 0.52], [0.82, 10.07, 1.95], [10.55, 5.06, 1.31], [1.71, 5.11, 0.39]], "Si": [[3.62, 8.94, 8.18], [6.85, 3.98, 2.84], [9.39, 4.03, 0.92], [2.88, 3.83, 6.62], [0.06, 9.17, 4.73], [0.99, 0.06, 2.96], [2.2, 4.4, 3.66], [3.89, 0.35, 9.27], [6.45, 6.86, 4.23], [6.76, 1.3, 4.8], [5.18, 4.34, 0.05], [4.44, 8.58, 2.56], [9.91, 10.04, 9.84], [7.49, 0.28, 9.72], [11.22, 3.53, 8.02], [10.6, 6.48, 9.22], [8.93, 4.76, 9.32], [8.41, 9.64, 4.87], [5.12, 7.02, 10.07], [0.48, 8.95, 7.81], [8.47, 2.96, 6.91], [3.48, 9.27, 11.01], [6.72, 9.7, 3.28], [0.0, 1.65, 0.94], [5.68, 7.26, 7.18], [1.82, 7.3, 3.05], [7.75, 7.73, 9.25], [1.1, 1.5, 9.93], [0.09, 3.8, 5.55], [3.79, 2.77, 9.22], [7.85, 9.66, 7.74], [2.41, 3.68, 0.57], [0.42, 6.04, 0.73], [0.63, 10.05, 0.37]]}}, "density": {"method": "The volume that VASP's r²SCAN+rVV10 gave after the learned potential's quench.", "known_error": "It was 4% from the measured density (root mean square) in 45 oxide glasses and dense films.", "g_per_cm3": 2.61}, "thermal_conductivity": {"method": "Calculated by the harmonic theory of Allen and Feldman, in r²SCAN+rVV10 without spin, by our plane-wave PAW DFT code. That relaxed the cell's atoms again at its volume, to 0.003 eV/Å, and found its force constants by perturbation theory, at 500 eV and Γ. They were interpolated to 4×4×4 wavevectors, with the long-ranged forces of the Born charges. A mode's diffusivity sums its couplings to the others by the heat flux, and we gave that sum's delta function a Gaussian's standard deviation of 1.5 meV, which is four spacings of the lower half of the modes. The modes have Bose–Einstein statistics, and the structure is frozen at every temperature. Anharmonicity, the long free paths of sound waves, any electrons' heat and a film's interfaces are left out.", "known_error": "It usually reads low, and it failed its check on films. For about 55 bulk oxide glasses at room temperature, it gave a median 0.8 of the measured value, and 0.65 to 1.1 for eight in ten. About a quarter of those were measured as diffusivities, which we multiplied by our own heat capacities. For 19 oxide and nitride films the median was 0.8 too, but that range was 0.5 to 1.6, and it predicted the changes between one laboratory's films no better than assuming none. In–Zn and In–Ga–Zn oxides read 0.45 to 0.75, and no oxide of Hf or Zr could be checked. Other temperatures are nearly unchecked, and the cold values can be much lower still, as Si₃N₄'s was at 100 K.", "at_300_k_w_per_m_k": 0.908, "along_x_y_and_z_at_300_k_w_per_m_k": [0.895, 0.859, 0.968], "by_temperature_w_per_m_k": {"100 K": 0.401, "150 K": 0.593, "200 K": 0.731, "250 K": 0.832, "300 K": 0.908, "400 K": 1.01, "500 K": 1.07, "600 K": 1.12}}, "dielectric_response": {"method": "Perturbation theory in r²SCAN+rVV10 by our DFT code, on a shifted 2×2×2 mesh, with the ions' part from the harmonic modes at Γ. One soft mode can dominate that part in a cell.", "known_error": "These weren't themselves checked against measurements. In 356 oxide cells both constants were a median 2% above those of a method in VASP, whose static constant erred by about 25% against measured oxides. That one was 1.6 to 1.8 times too high for five of nine films with much La or Zr, and only 0.4 to 0.6 of the four highest measured constants, those of Nb₂O₅, SrTa₂O₆, LaLuO₃ and a bismuth borate.", "electronic_dielectric_constant": 2.81, "static_dielectric_constant": 5.48, "mean_born_charges_e": {"Al": 2.57, "B": 2.02, "Ba": 2.61, "N": -2.08, "O": -1.81, "Si": 3.13}}, "notes_on_the_results": {"caution": ["In this cell, as last relaxed in r²SCAN+rVV10 by our DFT code, boron has only two neighbours within 2 Å at 1 of 2 sites. The learned potential's fast quench often leaves such atoms, which a real glass needn't have. In r²SCAN+rVV10, cells with them typically have a harmonic mode at 1,800 to 2,100 cm⁻¹, which cells without them lack."]}, "run_times": ["r²SCAN+rVV10 relaxation, perturbation theory with a field and Allen–Feldman sums in our DFT code (103 atoms): 447 s on 16 vCPUs (AMD EPYC)."]}